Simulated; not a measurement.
{"formula": "MnVS4", "space_group": "P2/m", "property": "plasma frequency and Fermi velocity", "method": {"name": "r²SCAN+rVV10", "program": "The DFT code and BoltzTraP2 26.3.1", "known_error": "In our tests on 28 metals, its plasma frequencies missed the measured ones by 13% in the median and were mostly too high, most of all in the magnets Fe and FeSn, at 1.7 and 2.6 times the measured."}, "notes": ["BoltzTraP2 interpolated the bands from 1387 irreducible k-points. The sums over the Fermi surface are at 300 K, without spin–orbit coupling. The plasma frequency is Drude's, unscreened. All electrons are taken to have one mean free path λ, which isn't calculated. Correlations that make electrons heavier are left out.", "These are the figures of the magnetic order that is given, and can change much with that order.", "The remaining notes are on the crystal's structure and ground state.", "Without a U, r²SCAN+rVV10 can turn an insulating sulfide or selenide with moments into a metal, as r²SCAN did GaV₄S₈ in our tests, though most such metals had no gap in HSE06 either.", "r²SCAN+rVV10 can give a metal moments that are too large, or that the real one lacks, and can choose the wrong order."], "caution": "The crystal's structure or ground state is in some doubt; see the notes after the results.", "values": {"plasma_frequency_eV": 1.87, "rms_fermi_velocity_1e5_m_per_s": 3.16, "resistivity_times_mean_free_path_1e-16_ohm_m2": 46.8, "lowest_plasma_frequency_eV": 0.98, "highest_plasma_frequency_eV": 2.31, "resistivity_times_mean_free_path_along_best_axis_1e-16_ohm_m2": 30.2, "resistivity_times_mean_free_path_along_worst_axis_1e-16_ohm_m2": 151, "spin_polarisation_of_current_percent": 97}, "structure": {"cell": {"a": 5.841, "b": 3.302, "c": 5.586, "beta": 89.76}, "sites": [["Mn", "1a", 0, 0, 0], ["V", "1e", 0.5, 0.5, 0], ["S", "2m", 0.3303, 0, 0.7558], ["S", "2n", 0.164, 0.5, 0.2398]], "relaxed_in": "r²SCAN+rVV10", "starting_structure": "a calculated one from the Alexandria database"}, "ground_state": {"method": "r²SCAN+rVV10", "program": "dft", "energy_above_hull_meV_per_atom": 32, "magnetic_order": "ferromagnetic", "kind_of_order_is_decided_in_this_method": false}, "notes_on_the_results": {"notes": ["The plasma frequency is 2.31 eV along a, 2.04 along b and 0.98 along c, with a root mean square of 1.87.", "The resistivity times λ is 30.2 × 10⁻¹⁶ Ω m² along a, 40.9 along b and 151 along c, with a harmonic mean of 46.8.", "The mean plasma frequency is 1.86 eV for the majority spin and 0.22 eV for the minority spin, which add in squares. In these sums the two spins have 0.23 and 0.01 states per eV and atom, with root-mean-square velocities of 3.19 and 2.05 × 10⁵ m/s. With one relaxation time, the current's spin polarisation is 97%, in favour of the majority spin.", "The remaining notes are on the crystal's structure and ground state.", "The crystal's relaxation moved far from the starting structure.", "The magnetic order is undecided, since the lowest states are too close to rank with confidence."]}, "run_times": {"this_property": ["r²SCAN+rVV10 single point with band energies, 6 runs (6 atoms, 792 k-points, spin-polarised): from 17 s to 36 s (both of those: bands at 320 k-points) on 16 vCPUs (Intel Xeon), summing to 2.4 min.", "BoltzTraP2, band interpolation and Boltzmann transport, 3 runs (6 atoms, 9 bands): from 3 s (189 irreducible k-points) to 14 s (1,387 irreducible k-points) on 4 vCPUs (AMD EPYC), summing to 21 s.", "Together these used 39 vCPU-minutes."]}}